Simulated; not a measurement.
{"formula": "LaRh5SnP2", "space_group": "P4/mmm", "property": "relaxed structure and formation energy", "method": {"name": "r²SCAN", "program": "dft", "known_error": "On compounds other than oxides and halides in our tests, it missed measured formation enthalpies by 0.06 eV per atom and volumes by 1.6% on average. Its competing phases and elements may have used any of our builds. Put on one zero, their energies agreed within 0.13 meV per atom in nine of ten, but about one magnetic run in fifty ended in another state."}, "notes": ["A learned potential took the relaxation's first steps, and DFT finished it. No distortion of lower symmetry was looked for, except any that an order of spins or orbitals brings, so the crystal may be unstable against one.", "The values with spin–orbit coupling rest on a further run, with no atom moved. All the others leave it out.", "The hull is built from a list of measured and predicted phases of these elements, in the same method. Most of those were relaxed by a learned potential and then loosely by DFT, which in a few left the potential's cell as it was.", "In our tests the cohesive energies of 22 transition metals missed by 0.4 eV per atom on average, and a compound carries its elements' errors in proportion.", "The states at the Fermi level are averaged over about 0.1 eV.", "A label such as Rh1 counts that element's sites, in the structure's order.", "Our list of phases has no other structure of this formula, so none was compared.", "r²SCAN puts grey tin, the reference for Sn, about 0.1 eV per atom too far below white tin, the metal (against the real difference in Mehl et al., arXiv:2010.07168). So a metal's formation energy can be about 0.1 eV too high for each Sn atom, as our fit to measured intermetallics also finds, with a wide scatter. That changes its energy above the hull only where elemental Sn is a competing phase."], "structure": {"cell": {"a": 4.066, "c": 10}, "sites": [["La", "1a", 0, 0, 0], ["Rh", "1c", 0.5, 0.5, 0], ["Rh", "4i", 0, 0.5, 0.3267], ["Sn", "1b", 0, 0, 0.5], ["P", "2h", 0.5, 0.5, 0.2271]], "relaxed_in": "r²SCAN", "before_relaxation": {"source": "a calculated one from the Alexandria database", "space_group": "P4/mmm", "cell": {"a": 4.091, "c": 10.1}, "sites": [["La", "1a", 0, 0, 0], ["Rh", "1c", 0.5, 0.5, 0], ["Rh", "4i", 0, 0.5, 0.3254], ["Sn", "1b", 0, 0, 0.5], ["P", "2h", 0.5, 0.5, 0.2257]]}}, "values": {"formation_energy_eV_per_atom": -0.852, "energy_above_hull_meV_per_atom": 71, "cohesive_energy_eV_per_atom": 5.43, "band_gap_eV": 0.0, "states_at_fermi_level_per_eV_per_atom": 0.4, "unenhanced_sommerfeld_coefficient_mJ_per_K2_per_mol_of_atoms": 0.95, "density_g_per_cm3": 8.38, "volume_Å3_per_atom": 18.37, "magnetic_order": "none", "formation_energy_with_spin_orbit_eV_per_atom": -0.847, "band_gap_with_spin_orbit_eV": 0.0, "states_at_fermi_level_with_spin_orbit_per_eV_per_atom": 0.4, "dimensions_of_bonding": 3, "is_polar": false, "nearest_neighbours_Å": {"Rh–P": 2.26, "Rh–Sn": 2.67, "La–Rh": 2.88}, "neighbours": {"La": "4 Rh at 2.88 Å [square]", "Rh1": "2 P at 2.27 Å (180° apart) and 4 La at 2.88 Å", "Rh2": "2 P at 2.26 Å (128° apart), 2 Sn at 2.67 Å and 4 Rh at 2.88 Å", "Sn": "8 Rh at 2.67 Å [cube]", "P": "5 Rh (4 at 2.26 and 1 at 2.27 Å) [distorted PRh₅ square pyramid]"}, "lowest_mixture_of_other_formulas": [{"formula": "Rh2P", "space_group": "Fm-3m", "share_of_atoms": 0.381, "formation_energy_eV_per_atom": -0.844, "structure_is_from": "the Materials Project"}, {"formula": "LaRh3Sn2", "space_group": "P6mm", "share_of_atoms": 0.333, "formation_energy_eV_per_atom": -0.762, "structure_is_by_analogy": true}, {"formula": "La7Rh17P12", "space_group": "C2/m", "share_of_atoms": 0.286, "formation_energy_eV_per_atom": -1.214, "structure_is_by_analogy": true}], "energy_above_that_mixture_meV_per_atom": 71}, "notes_on_the_results": {"notes": ["The formation energy is relative to double hcp La, fcc Rh, grey Sn and black P (measured enthalpies usually start from red P or else from white P, which lies higher).", "No lower state came from starting with parallel spins."]}, "run_times": {"relaxation_and_ground_state": ["The learned potential PET-MAD, first guess at the structure, which DFT may not use (9 atoms): 14 s on 4 vCPUs (AMD EPYC).", "r²SCAN single point, 5 runs (9 atoms): from 7 s (196 k-points, light settings) to 15 s (196 k-points, spin-polarised, light settings) on 4 vCPUs, summing to 61 s.", "r²SCAN relaxation (9 atoms, 256 k-points, 5 steps): 25 s on 4 vCPUs (Intel Xeon).", "r²SCAN single point with band energies (9 atoms, 256 k-points, bands at 148 k-points): 14 s on 16 vCPUs (Intel Xeon).", "r²SCAN single point with density of states (9 atoms, 147 k-points, 1,176-point k-mesh for the density of states): 11 s on 4 vCPUs (AMD EPYC).", "r²SCAN+SOC single point with density of states (9 atoms, 147 k-points, 1,176-point k-mesh for the density of states): 19 s on 16 vCPUs (AMD EPYC).", "Together these used 16 vCPU-minutes."]}}